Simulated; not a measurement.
{"formula": "BaAg6Zn6", "space_group": "Immm", "property": "relaxed structure and formation energy", "method": {"name": "r²SCAN", "program": "dft", "known_error": "On alloys and other crystals with few anions or none in our tests, it missed measured formation enthalpies by 0.05 eV per atom and volumes by 1.5% on average. Its competing phases and elements may have used any of our builds. Put on one zero, their energies agreed within 0.13 meV per atom in nine of ten, but about one magnetic run in fifty ended in another state."}, "notes": ["A learned potential took the relaxation's first steps, and DFT finished it. No distortion of lower symmetry was looked for, except any that an order of spins or orbitals brings, so the crystal may be unstable against one.", "The hull is built from a list of measured and predicted phases of these elements, in the same method. Most of those were relaxed by a learned potential and then loosely by DFT, which in a few left the potential's cell as it was.", "In our tests the cohesive energies of 22 transition metals missed by 0.4 eV per atom on average, and a compound carries its elements' errors in proportion.", "The states at the Fermi level are averaged over about 0.1 eV.", "A label such as Ag1 counts that element's sites, in the structure's order.", "The formation energy is relative to bcc Ba, fcc Ag and hcp Zn.", "Our list of phases has no other structure of this formula, so none was compared."], "structure": {"cell": {"a": 5.163, "b": 9.453, "c": 9.553}, "sites": [["Ba", "2a", 0, 0, 0], ["Ag", "4g", 0, 0.3535, 0], ["Ag", "4h", 0, 0.2761, 0.5], ["Ag", "4i", 0, 0, 0.3505], ["Zn", "4j", 0.5, 0, 0.2408], ["Zn", "8k", 0.25, 0.25, 0.25]], "relaxed_in": "r²SCAN", "before_relaxation": {"source": "a calculated one from the Alexandria database", "space_group": "Immm", "cell": {"a": 5.291, "b": 9.528, "c": 9.607}, "sites": [["Ba", "2a", 0, 0, 0], ["Ag", "4g", 0, 0.3526, 0], ["Ag", "4h", 0, 0.2775, 0.5], ["Ag", "4i", 0, 0, 0.3491], ["Zn", "4j", 0.5, 0, 0.2364], ["Zn", "8k", 0.25, 0.25, 0.25]]}}, "values": {"formation_energy_eV_per_atom": -0.106, "energy_above_hull_meV_per_atom": 46, "cohesive_energy_eV_per_atom": 2.27, "band_gap_eV": 0.0, "states_at_fermi_level_per_eV_per_atom": 0.34, "unenhanced_sommerfeld_coefficient_mJ_per_K2_per_mol_of_atoms": 0.8, "density_g_per_cm3": 8.38, "volume_Å3_per_atom": 17.93, "magnetic_order": "none", "dimensions_of_bonding": 3, "is_polar": false, "nearest_neighbours_Å": {"Zn–Zn": 2.58, "Ag–Zn": 2.73, "Ag–Ag": 2.77, "Ba–Ag": 3.34}, "neighbours": {"Ba": "8 Ag (6 at 3.34 and 2 at 3.35 Å) and 12 Zn (4 at 3.46 and 8 at 3.60 Å)", "Ag1": "7 Ag (1 at 2.77, 2 at 2.86 and 4 at 3.26 Å), 6 Zn (2 at 2.84 and 4 at 2.89 Å) and 1 Ba at 3.34 Å", "Ag2": "6 Zn (4 at 2.73 and 2 at 3.13 Å), 4 Ag (2 at 2.86 and 2 at 2.98 Å) and 2 Ba at 3.34 Å", "Ag3": "6 Zn (2 at 2.79 and 4 at 2.86 Å), 7 Ag (1 at 2.86, 2 at 2.98 and 4 at 3.26 Å) and 1 Ba at 3.35 Å", "Zn1": "4 Zn at 2.69 Å, 6 Ag (2 at 2.79, 2 at 2.84 and 2 at 3.13 Å) and 2 Ba at 3.46 Å [distorted icosahedron]", "Zn2": "4 Zn (2 at 2.58 and 2 at 2.69 Å), 6 Ag (2 at 2.73, 2 at 2.86 and 2 at 2.89 Å) and 2 Ba at 3.60 Å [icosahedron]"}, "lowest_mixture_of_other_formulas": [{"formula": "BaAg4Zn9", "space_group": "I4/mcm", "share_of_atoms": 0.688, "formation_energy_eV_per_atom": -0.174, "structure_is_from": "Alexandria"}, {"formula": "BaAg13", "space_group": "Fm-3c", "share_of_atoms": 0.254, "formation_energy_eV_per_atom": -0.075, "structure_is_by_analogy": true}, {"formula": "BaAg3Zn2", "space_group": "Cmcm", "share_of_atoms": 0.058, "formation_energy_eV_per_atom": -0.225, "structure_is_from": "OQMD"}], "energy_above_that_mixture_meV_per_atom": 46}, "notes_on_the_results": {"notes": ["No lower state came from starting with parallel spins."]}, "run_times": {"relaxation_and_ground_state": ["The learned potential PET-MAD, first guess at the structure, which DFT may not use (13 atoms): 8 s on 4 vCPUs (Intel Xeon).", "r²SCAN single point, 4 runs (13 atoms): from 15 s (144 k-points, light settings) to 33 s (144 k-points, spin-polarised, light settings) on 4 vCPUs (Intel Xeon), summing to 1.7 min.", "r²SCAN single point (13 atoms, 384 k-points): 11 s on 16 vCPUs (Intel Xeon).", "r²SCAN relaxation (13 atoms, 160 k-points, 5 steps): 8 s on 16 vCPUs (AMD EPYC).", "r²SCAN single point with band energies (13 atoms, 180 k-points, bands at 204 k-points): 13 s on 16 vCPUs (AMD EPYC).", "Together these used 16 vCPU-minutes."]}}